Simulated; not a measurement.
{"series": "Capture at the levels of F_O–Ge_Al in α-Al₂O₃", "what_changes": "the charge", "about": "These values are gathered from the members' own records, and the series may have further members that aren't given here. A pair of members is compared in the methods that have both. The methods disagree on it if two put it in opposite orders, each by more than any stated margin, and it's otherwise too close to tell if one is within that margin. Signs are counted likewise. A percentage is null where the mean size is within the margin. Agreement between methods doesn't show that they're right.", "quantities": [{"quantity": "the level above the valence band, in eV", "methods_and_checks": ["DFT, in supercells of 120 to 224 sites, with the screened hybrid HSE06, r²SCAN with 1/ε∞ of exact exchange (DD-r²SCAN), the middle-range hybrid HISS and plain r²SCAN. Each has its own band edges and its own curves, along the line between the two charges' minima. A small v is a vacancy. HSE06's levels passed their lab check, missing 55 measured ones, mostly in Si, Ge and GaN, by 0.13 eV on average (10% of the gap), while HISS's and r²SCAN's failed it. HSE06's differences within a host missed by 0.14 eV, nearly their own mean size, its only three in oxides were about 0.4 eV too shallow, and no gate oxide or silicon nitride was checked."], "members": [{"member": "(+1/0)", "note": "+1 is never the stable charge.", "HSE06": 4.35, "DD-r²SCAN": 5.53, "HISS": 5.02, "r²SCAN": 3.6}, {"member": "(0/-1)", "note": "-1 is never the stable charge.", "HSE06": 7.52, "DD-r²SCAN": 8.55, "HISS": 8.19, "r²SCAN": 6.7}, {"member": "(-1/-2)", "note": "-1 is never the stable charge. -2 is never the stable charge. Its own record has further notes. In F_O–Ge_Al(-2), F has left its site.", "HSE06": 7.19, "DD-r²SCAN": 8.49, "HISS": 8.01, "r²SCAN": 6.48}, {"member": "(-2/-3)", "note": "-2 is never the stable charge. Its own record has further notes. In F_O–Ge_Al(-2), F has left its site. In F_O–Ge_Al(-3), F has left its site. In F_O–Ge_Al(-3), Ge has left its site.", "HSE06": 7.31, "DD-r²SCAN": 8.24, "HISS": 7.94, "r²SCAN": 6.46}], "agreement": {"margin": 0.03, "all methods": {"on_each_member's_sign": {"agree": 4, "disagree": 0}, "on_each_pair's_order": {"agree": 5}}, "DD-r²SCAN against HSE06": {"on_each_member's_sign": {"agree": 4, "disagree": 0}, "on_each_pair's_order": {"agree": 5}, "mean_difference": 1.11, "mean_absolute_difference_as_percent_of_the_mean_size": 16.8, "mean_absolute_difference_in_changes_between_members_as_percent_of_their_mean_size": 13.1}, "HISS against HSE06": {"on_each_member's_sign": {"agree": 4, "disagree": 0}, "on_each_pair's_order": {"agree": 5}, "mean_difference": 0.698, "mean_absolute_difference_as_percent_of_the_mean_size": 10.6, "mean_absolute_difference_in_changes_between_members_as_percent_of_their_mean_size": 5.9}, "r²SCAN against HSE06": {"on_each_member's_sign": {"agree": 4, "disagree": 0}, "on_each_pair's_order": {"agree": 5, "disagree": 0}, "mean_difference": -0.782, "mean_absolute_difference_as_percent_of_the_mean_size": 11.9, "mean_absolute_difference_in_changes_between_members_as_percent_of_their_mean_size": 5.1}}}, {"quantity": "the mean of the two charges' relaxation energies, in eV", "methods_and_checks": ["DFT, in supercells of 120 to 224 sites, with the screened hybrid HSE06, r²SCAN with 1/ε∞ of exact exchange (DD-r²SCAN), the middle-range hybrid HISS and plain r²SCAN. Each has its own band edges and its own curves, along the line between the two charges' minima. A small v is a vacancy. These missed their lab check: 20 in HSE06, mostly in GaN, were too large by 0.17 eV on average (53% of their mean), as an offset and not a factor, though changes within a host were good to 28%."], "members": [{"member": "(+1/0)", "note": "+1 is never the stable charge.", "HSE06": 1.77, "DD-r²SCAN": 1.91, "HISS": 1.92, "r²SCAN": 1.71}, {"member": "(0/-1)", "note": "-1 is never the stable charge. HSE06's, DD-r²SCAN's, HISS's and r²SCAN's rest on an extended curve.", "HSE06": 1.95, "DD-r²SCAN": 2.15, "HISS": 2.13, "r²SCAN": 1.9}, {"member": "(-1/-2)", "note": "-1 is never the stable charge. -2 is never the stable charge. Its own record has further notes. In F_O–Ge_Al(-2), F has left its site.", "HSE06": 1.82, "DD-r²SCAN": 1.95, "HISS": 1.98, "r²SCAN": 1.75}, {"member": "(-2/-3)", "note": "-2 is never the stable charge. Its own record has further notes. In F_O–Ge_Al(-2), F has left its site. In F_O–Ge_Al(-3), F has left its site. In F_O–Ge_Al(-3), Ge has left its site. r²SCAN's rests on an extended curve.", "HSE06": 1.87, "DD-r²SCAN": 2.07, "HISS": 2.06, "r²SCAN": 1.87}], "agreement": {"margin": 0.03, "all methods": {"on_each_member's_sign": {"agree": 4, "disagree": 0}, "on_each_pair's_order": {"agree": 5, "disagree": 0}}, "DD-r²SCAN against HSE06": {"on_each_member's_sign": {"agree": 4, "disagree": 0}, "on_each_pair's_order": {"agree": 6, "disagree": 0}, "mean_difference": 0.167, "mean_absolute_difference_as_percent_of_the_mean_size": 9.0, "mean_absolute_difference_in_changes_between_members_as_percent_of_their_mean_size": 45.8}, "HISS against HSE06": {"on_each_member's_sign": {"agree": 4, "disagree": 0}, "on_each_pair's_order": {"agree": 6, "disagree": 0}, "mean_difference": 0.17, "mean_absolute_difference_as_percent_of_the_mean_size": 9.2, "mean_absolute_difference_in_changes_between_members_as_percent_of_their_mean_size": 23.7}, "r²SCAN against HSE06": {"on_each_member's_sign": {"agree": 4, "disagree": 0}, "on_each_pair's_order": {"agree": 5, "disagree": 0}, "mean_difference": -0.045, "mean_absolute_difference_as_percent_of_the_mean_size": 2.4, "mean_absolute_difference_in_changes_between_members_as_percent_of_their_mean_size": 37.3}}}, {"quantity": "the classical barrier to capturing an electron, in eV, where the level is in the gap and the curves give one under 2.5", "methods_and_checks": ["DFT, in supercells of 120 to 224 sites, with the screened hybrid HSE06, r²SCAN with 1/ε∞ of exact exchange (DD-r²SCAN), the middle-range hybrid HISS and plain r²SCAN. Each has its own band edges and its own curves, along the line between the two charges' minima. A small v is a vacancy. These missed their lab check: half of 16 in HSE06 were 0.12 to 2.3 eV where the measured activation energy is under 0.09, so a high one doesn't show that the real capture is slow."], "members": [{"member": "(+1/0)", "note": "+1 is never the stable charge. DD-r²SCAN's rests on an extended curve."}, {"member": "(0/-1)", "note": "-1 is never the stable charge. HSE06's, DD-r²SCAN's and r²SCAN's rest on an extended curve.", "DD-r²SCAN": 0.06}, {"member": "(-1/-2)", "note": "-1 is never the stable charge. -2 is never the stable charge. Its own record has further notes. In F_O–Ge_Al(-2), F has left its site.", "DD-r²SCAN": 0.06}, {"member": "(-2/-3)", "note": "-2 is never the stable charge. Its own record has further notes. In F_O–Ge_Al(-2), F has left its site. In F_O–Ge_Al(-3), F has left its site. In F_O–Ge_Al(-3), Ge has left its site. r²SCAN's rests on an extended curve.", "DD-r²SCAN": 0.0, "HISS": 0.05}]}]}